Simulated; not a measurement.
{"formula": "SrCuZn2F8", "space_group": "Cmmm", "property": "Bader charges", "method": {"name": "r²SCAN+U (U = 3 eV on Cu), with Bader's analysis of the density", "program": "our DFT code", "known_error": "In our tests on over 100 crystals, our DFT code's and VASP's mean charges of an element differed by 0.01 e in the median, and by about 0.3 e at most, in perchlorates, where our DFT code's match a calculation with all the electrons."}, "notes": ["A Bader charge is not an oxidation state: in a salt it's usually smaller, and in an alloy it also counts how the atoms share the space.", "Our own script averages the atoms' charges, and gives any maximum of the density on a bond between two like atoms of a non-metal or metalloid to those atoms.", "The remaining notes are on the crystal's structure and ground state.", "In our tests on five chlorides and bromides, the gap in r²SCAN with a U was up to 1.5 eV too narrow. We have tested no fluoride, whose gap may be several eV too narrow.", "r²SCAN+U can choose the wrong magnetic order, or give one to a crystal that really has none."], "caution": "The crystal's structure or ground state is in some doubt; see the notes after the results.", "values": {"mean_charges_e": {"Sr": 1.72, "Cu": 1.46, "Zn": 1.52, "F": -0.78}, "mean_basin_volumes_Å3": {"Sr": 16.5, "Cu": 9.0, "Zn": 9.2, "F": 14.5}}, "structure": {"cell": {"a": 6.786, "b": 7.208, "c": 6.541}, "sites": [["Sr", "2a", 0, 0, 0], ["Cu", "2d", 0, 0, 0.5], ["Zn", "4l", 0, 0.5, 0.2673], ["F", "4i", 0, 0.332, 0], ["F", "4j", 0, 0.3125, 0.5], ["F", "8o", 0.2033, 0, 0.2907]], "relaxed_in": "r²SCAN+U (U = 3 eV on Cu)", "starting_structure": "a calculated one from the Alexandria database"}, "ground_state": {"method": "r²SCAN+U", "program": "our DFT code", "energy_above_hull_meV_per_atom": 87, "magnetic_order": "ferromagnetic", "kind_of_order_is_decided_in_this_method": false}, "notes_on_the_results": {"notes": ["The remaining notes are on the crystal's structure and ground state.", "The magnetic order is undecided, since the lowest states are too close to rank with confidence.", "The gap depends on the order: in r²SCAN+U and on the same k-points, another state, with opposed spins and no net moment, has a gap that is 0.12 eV wider."]}, "run_times": {"this_property": ["Our DFT code, r²SCAN+U single point with Bader charges (12 atoms, 256 k-points, spin-polarised): 38 s on 4 vCPUs (AMD EPYC)."]}}